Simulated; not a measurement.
{"reaction": "[Ge(C₂O₄)(OH)₂(H₂O)₂] + C₂H₂O₄ ⇌ [Ge(C₂O₄)₂(H₂O)₂] + 2 H₂O", "what": "Exchange of hydroxide, oxide or water for C₂H₂O₄, to give Ge(IV) with 2 × oxalate, at a net charge of 0", "ligand": {"name": "oxalate", "as_a_neutral_molecule": "C₂H₂O₄", "SMILES_without_its_movable_protons,_and_with_its_donors_numbered": "[O-:1]C(=[O:2])C([O-:3])=[O:4]"}, "about": "An equilibrium in water at 25 °C and infinite dilution, of the sort that decides what wet etches, cleans and polishes dissolve and keep in solution. A complex here has one central atom, and is given in its lowest form found, with whatever number of bound waters that has. Ions and ligands are crossed to fill series, so many of these species would really precipitate, polymerise or react further, or form too slowly to be seen, and none of that is considered.", "series": ["Exchange of hydroxide, oxide or water for C₂H₂O₄, to give M(IV) with 2 × oxalate, at a net charge of 0", "Exchange of hydroxide, oxide or water for L, with a charge of 0, to give Ge(IV) with 2 × L, at a net charge of 0", "Exchange of hydroxide, oxide or water for C₂H₂O₄, to give Ge(IV) with n × oxalate, at a net charge of 0", "Exchange of hydroxide, oxide or water for C₂H₂O₄, to give Ge(IV) with 2 × oxalate, at a net charge of q"], "method": {"solvent": "There are two models of the water, both inside a continuum. The fuller one gives each solute 12 explicit outer waters, beyond any that are bound to its centre. The other has no outer waters. The continuum has no hydrogen bonds, and hydrates small or highly charged ions too weakly, so without outer waters a reaction that neutralises charge is often too favourable by many powers of ten.", "structures": "The learned potential OrbMol-v2, with a cheap continuum and corrections from DFT, searched the number of bound waters, the donors, the protons' places, the shape and the conformation. The lowest forms were then relaxed in B3LYP-D4 by PySCF, in C-PCM water with SMD's radii, with def2-SVP on H to F, def2-TZVP on heavier atoms (less the main groups' f functions), and diffuse functions on N, chalcogens and halogens. They were ranked by their free energy in ωB97M-V, the main method, less 8 kJ/mol for each bound water, which is our estimate of its gain from outer waters. The lowest was given outer waters, as were any close second and any likely form with one or two more bound waters, which may last only among outer ones. The lowest of those was then taken, by that method and the potential's vibrations, or by DFT's own where those were in doubt. It's used in every method. The model with no outer waters uses the form from which that cluster was begun, which needn't be its own lowest. Except under its clusters, a species is described below as it is with no outer waters.", "outer_waters": "The learned potential searched about 250 arrangements of the outer waters on that form, and B3LYP-D4 relaxed the whole of the likeliest cluster in which the solute keeps its protons and ligands. Its vibrations are from one-sided differences of DFT's forces, less the potential's estimate of their anharmonic error. A solute X has the chemical potential of X(H₂O)₁₂, less that of (H₂O)₁₂ at a twelfth of the liquid's concentration. One minimum so stands for the liquid's many arrangements. Bound waters may come off as it relaxes, which leaves more than 12 outer ones, and those further ones are subtracted at water's own chemical potential. The solute's conformation isn't searched again among the waters, so it may keep an inner hydrogen bond that they would really open. A free ligand, or an ion with only water's ligands, usually has the mean of two or three independent searches. Any CCSD(T) value with outer waters is ωB97M-V's, plus what CCSD(T) changes in the reaction without them, in which each proton is for this counted as H₃O⁺ less H₂O. There is none if a species has another form among the waters.", "free_energies": "All methods share the terms for nuclear motion: a rigid rotor with B3LYP-D4's unscaled harmonic vibrations, from differences of its forces, with Grimme's free-rotor entropy for modes under about 100 cm⁻¹. Small imaginary wavenumbers, which waters' nearly free turns often give, count as real. The terms include the spin's multiplicity and the symmetry number, which for a complex and its clusters is that of its donors on the nearest ideal polyhedron, halved if it's chiral and its ligand isn't. A linear complex has the whole molecule's, if that is larger. Other forms, conformers and orbital degeneracy aren't counted. Solutes are at 1 mol/L, and water is the pure liquid.", "energies": "Final energies are single points by PySCF, in the def2-TZVPD basis with density fitting, in SMD's continuum of water at 25 °C, with SMD18's radii for Br and I and at least 2 Å for each metal. Elements past Kr have def2's scalar-relativistic core potentials, and there is no other relativity, no spin–orbit coupling and no counterpoise correction. The second continuum is C-PCM, with 1.2 times the van der Waals radii (1.32 Å for H, and at least 2.4 Å for metals) and no surface tensions. The values in a vacuum are on the same structures. There most ions with two or more negative charges don't bind their last electrons, which only the basis holds in. CCSD(T) is a composite estimate of its basis limit in a vacuum, with ωB97M-V's solvation energy added: Hartree–Fock in quadruple zeta, MP2's correlation extrapolated from triple and quadruple zeta (both by PySCF), and Psi4's DLPNO-CCSD(T) less its local MP2 in triple zeta, with its normal cut-offs, but for a tight one on pairs and looser ones on triples. The bases are jun-cc-pV(n+d)Z for H, B to F and Al to Cl, cc-pwCVnZ for the d block, and aug-cc-pwCVnZ less its highest diffuse shell for the heavier p block, with core potentials from Cu on. The d block's outer cores and the heavier p block's d shells are correlated, and other cores are frozen. On 14 small reactions of ours, the local approximation was 0.014 eV (0.6% of their mean size) from canonical CCSD(T) on average, and at most 0.04 eV (3%), and bound every complex a little too weakly.", "water": "With outer waters, a water molecule's chemical potential is the step from (H₂O)₁₂ to (H₂O)₁₃, by the means of about 16 searches of each. Without them, it's that of one molecule in the continuum, at 55.34 mol/L.", "properties": "Charges, spins and Wiberg's bond orders are of ωB97M-V's orbitals in SMD, in intrinsic atomic orbitals that are built on the free atoms' Hartree–Fock orbitals. The frontier levels are that calculation's too, where the lowest empty one is often a diffuse state, and the dipole is about the centre of mass.", "tests": "Of 464 species that were searched again with twice the starts, 13 came out over 14 kJ/mol lower with outer waters, which is 2.5 powers of ten in a constant, and 13 as much higher. The largest fall was 25 kJ/mol. Of 925 searches of outer waters on ions that had several, 1 ended over 25 kJ/mol above their middle one, or the lower of two. Such a stray is left out, but wouldn't be noticed in a complex with a ligand, which nearly always has only one. In 189 reactions with no outer waters, ωB97M-V/def2-QZVPPD was 2.9 kJ/mol from the main method on average (4.2% of their free energies' mean size). In 189 reactions with no outer waters, ωB97M-V by Psi4 was 0.9 kJ/mol from the main method on average (1.3% of their free energies' mean size).", "runs": "The runs below include those on rival forms, whose warnings needn't apply to the forms that are used."}, "results": [{"model": "with 12 outer waters", "equation": "[Ge(C₂O₄)(OH)₂(H₂O)₂] + C₂H₂O₄ ⇌ [Ge(C₂O₄)₂(H₂O)₂] + 2 H₂O", "known_error": "We found too few measured constants of this sort to check it. As a rough guide, this is the check of our binding constants. Against 553 binding constants that were measured, or follow from measured constants, ωB97M-V's values with 12 outer waters were 2.5 powers of ten off on average (50% of their mean size), with a mean error of +1.8.", "scatter": "Independent searches of one solute's outer waters scatter by about 6 kJ/mol, which here is a standard deviation of about 1.5 in the value.", "log₁₀ K of exchange": {"ωB97M-V": 5.9, "PBE0-D3(BJ)": 7.2, "r²SCAN-D4": 5.8, "CCSD(T)": 7.0}, "agreement": "The 4 methods agree in sign, and span 1.4, or 24% of ωB97M-V's value. They share the structures and the model of the water, whose errors aren't in that spread."}, {"model": "with no outer waters", "equation": "[Ge(C₂O₄)(OH)₂(H₂O)₂] + C₂H₂O₄ ⇌ [Ge(C₂O₄)₂(H₂O)₂] + 2 H₂O", "known_error": "We found too few measured constants of this sort to check it. As a rough guide, this is the check of our binding constants. Against 553 binding constants that were measured, or follow from measured constants, ωB97M-V's values with no outer waters were 9.3 powers of ten off on average (185% of their mean size), with a mean error of +9.3.", "log₁₀ K of exchange": {"ωB97M-V": 3.2, "PBE0-D3(BJ)": 3.5, "r²SCAN-D4": 2.9, "LC-ωPBE-D3(BJ)": 4.2, "CCSD(T)": 4.3}, "agreement": "The 5 methods agree in sign, and span 1.4, or 44% of ωB97M-V's value. They share the structures and the model of the water, whose errors aren't in that spread.", "in_another_continuum": {"ωB97M-V in C-PCM": 1.6}}], "free_energy's_parts_kJ_per_mol": {"ωB97M-V energy in a vacuum": 31.8, "ωB97M-V SMD solvation": -41.9, "B3LYP-D4 nuclear motion, with spin and symmetry": -8.1, "total with no outer waters": -18.2, "ωB97M-V change to the model with outer waters": -15.2, "total with 12 outer waters": -33.4}, "species": [{"species": "[Ge(C₂O₄)(OH)₂(H₂O)₂]", "spin": "singlet", "coordination_number": 6, "shape": "octahedral", "opposite_each_other": ["H₂O and OH", "H₂O and carboxyl O of C₂O₄", "OH and carboxyl O of C₂O₄"], "bonds_to_the_centre": [{"donor": "carboxyl O of C₂O₄", "B3LYP-D4_lengths_Å": [1.911, 1.919], "ωB97M-V_bond_orders": [0.5, 0.49]}, {"donor": "OH", "B3LYP-D4_lengths_Å": [1.803, 1.809], "ωB97M-V_bond_orders": [0.72, 0.71]}, {"donor": "H₂O", "B3LYP-D4_lengths_Å": [2.04, 2.101], "ωB97M-V_bond_orders": [0.37, 0.34]}], "ωB97M-V_charges_e": {"Ge": 1.72, "C₂O₄": -1.26, "OH, on average": -0.48, "H₂O, on average": 0.24}, "most_positive_proton": {"on": "O", "ωB97M-V_charge_e": 0.456, "B3LYP-D4_bond_length_Å": 0.975}, "ωB97M-V_levels_eV": {"highest filled": -10.462, "lowest empty": 0.455}, "ωB97M-V_dipole_D": 21.72, "ωB97M-V_SMD_solvation_energy_kJ_per_mol": -249.8, "CCSD_T1_diagnostic": 0.0151, "B3LYP-D4_zero_point_energy_kJ_per_mol": 276.6, "symmetry_number": 0.5, "searched": {"relaxations by the learned potential": 660, "constitutions ranked by DFT": 38, "forms that DFT began to relax": 13}, "other_forms": [{"form": "[Ge(C₂O₄)(OH)₂(H₂O)]", "spin": "singlet", "shape": "trigonal bipyramidal", "donors": {"carboxyl O of C₂O₄": 2, "OH": 2, "H₂O": 1}, "free_energy_above_it_with_no_outer_waters_kJ_per_mol": {"ωB97M-V": -11.2, "PBE0-D3(BJ)": -16.0, "r²SCAN-D4": -8.1, "LC-ωPBE-D3(BJ)": -16.6}}], "forms_compared_with_outer_waters": {"about": "Each is from its own search, and as DFT left it. Their free energies are by ωB97M-V and the learned potential's vibrations, and are unsure by about 10 kJ/mol. ", "forms": [{"form": "[Ge(C₂O₄)(OH)₂(H₂O)₂]", "spin": "singlet", "shape": "octahedral", "donors": {"carboxyl O of C₂O₄": 2, "OH": 2, "H₂O": 2}, "free_energy_kJ_per_mol": 0}, {"form": "[Ge(C₂O₄)(OH)₂(H₂O)]", "spin": "singlet", "shape": "trigonal bipyramidal", "donors": {"carboxyl O of C₂O₄": 2, "OH": 2, "H₂O": 1}, "free_energy_kJ_per_mol": 13}]}, "its_clusters_with_outer_waters": [{"hydrogen_bonds_given_to_the_outer_waters": 6, "hydrogen_bonds_taken_from_them": 5, "ωB97M-V_charge_on_them_e": 0.23, "B3LYP-D4_bonds_to_the_centre_Å": {"carboxyl O of C₂O₄": [1.959, 1.965], "OH": [1.823, 1.836], "H₂O": [1.943, 1.958]}, "ωB97M-V_chemical_potential_less_that_with_no_outer_waters_kJ_per_mol": -35.8}]}, {"species": "C₂H₂O₄", "spin": "singlet", "the_ligands'_movable_protons_are_on": {"carboxyl O": 2}, "most_positive_proton": {"on": "O", "ωB97M-V_charge_e": 0.444, "B3LYP-D4_bond_length_Å": 0.978}, "ωB97M-V_most_negative_donor's_charge_e": -0.55, "ωB97M-V_levels_eV": {"highest filled": -10.83, "lowest empty": 0.26}, "ωB97M-V_dipole_D": 4.28, "ωB97M-V_SMD_solvation_energy_kJ_per_mol": -45.9, "CCSD_T1_diagnostic": 0.0162, "B3LYP-D4_zero_point_energy_kJ_per_mol": 126.8, "symmetry_number": 1, "searched": {"relaxations by the learned potential": 176, "constitutions ranked by DFT": 1, "forms that DFT began to relax": 4}, "its_clusters_with_outer_waters": [{"hydrogen_bonds_given_to_the_outer_waters": 2, "hydrogen_bonds_taken_from_them": 3, "ωB97M-V_charge_on_them_e": 0.19, "ωB97M-V_chemical_potential_less_that_with_no_outer_waters_kJ_per_mol": -1.9}, {"hydrogen_bonds_given_to_the_outer_waters": 2, "hydrogen_bonds_taken_from_them": 2, "ωB97M-V_charge_on_them_e": 0.16, "ωB97M-V_chemical_potential_less_that_with_no_outer_waters_kJ_per_mol": -6.9}, {"hydrogen_bonds_given_to_the_outer_waters": 2, "hydrogen_bonds_taken_from_them": 4, "ωB97M-V_charge_on_them_e": 0.23, "ωB97M-V_chemical_potential_less_that_with_no_outer_waters_kJ_per_mol": -8.8}]}, {"species": "[Ge(C₂O₄)₂(H₂O)₂]", "spin": "singlet", "coordination_number": 6, "shape": "octahedral", "opposite_each_other": ["H₂O and carboxyl O of C₂O₄", "H₂O and carboxyl O of C₂O₄", "carboxyl O of C₂O₄ and carboxyl O of C₂O₄"], "bonds_to_the_centre": [{"donor": "carboxyl O of C₂O₄", "B3LYP-D4_lengths_Å": [1.865, 1.866, 1.884, 1.886], "ωB97M-V_bond_orders": [0.56, 0.56, 0.53, 0.53]}, {"donor": "H₂O", "B3LYP-D4_lengths_Å": [1.98, 1.984], "ωB97M-V_bond_orders": [0.43, 0.43]}], "ωB97M-V_charges_e": {"Ge": 1.76, "C₂O₄, on average": -1.18, "H₂O, on average": 0.3}, "most_positive_proton": {"on": "O", "ωB97M-V_charge_e": 0.468, "B3LYP-D4_bond_length_Å": 0.977}, "ωB97M-V_levels_eV": {"highest filled": -10.692, "lowest empty": 0.344}, "ωB97M-V_dipole_D": 21.34, "ωB97M-V_SMD_solvation_energy_kJ_per_mol": -276.1, "CCSD_T1_diagnostic": 0.0161, "B3LYP-D4_zero_point_energy_kJ_per_mol": 278.4, "symmetry_number": 1.0, "searched": {"relaxations by the learned potential": 308, "constitutions ranked by DFT": 32, "forms that DFT began to relax": 9}, "other_forms": [{"form": "[Ge(C₂HO₄)(C₂O₄)(OH)(H₂O)₂]", "spin": "singlet", "shape": "octahedral", "donors": {"carboxyl O of C₂HO₄": 1, "carboxyl O of C₂O₄": 2, "H₂O": 2, "OH": 1}, "the_ligands'_movable_protons_are_on": {"carboxyl O": 1}, "free_energy_above_it_with_no_outer_waters_kJ_per_mol": {"ωB97M-V": 21.1, "PBE0-D3(BJ)": 24.5, "r²SCAN-D4": 19.9, "LC-ωPBE-D3(BJ)": 26.2}}], "B3LYP-D4_harmonic_wavenumbers_cm⁻¹": "55 66 71 92 119 128 150 176 205 217 254 258 284 296 333 351 355 357 399 416 437 483 484 526 571 601 607 615 624 801 813 816 826 841 845 908 914 1216 1236 1312 1342 1581 1591 1773 1775 1793 1802 3670 3677 3742 3743", "B3LYP-D4_atoms_Å": "Ge 0.000 0.000 0.000; O 1.373 -0.538 1.177; C 2.572 -0.184 0.784; O 3.602 -0.420 1.378; C 2.558 0.597 -0.565; O 1.344 0.754 -1.052; O 3.568 1.007 -1.090; O -1.394 -0.663 1.046; C -1.765 -1.887 0.727; O -2.641 -2.507 1.285; C -0.949 -2.476 -0.465; O -0.051 -1.640 -0.926; O -1.152 -3.592 -0.891; O -1.299 0.741 -1.297; O -0.166 1.688 1.030; H -0.931 1.309 -2.002; H -2.072 1.207 -0.924; H -0.034 2.515 0.528; H -0.967 1.803 1.577", "forms_compared_with_outer_waters": {"about": "Each is from its own search, and as DFT left it. Their free energies are by ωB97M-V and the learned potential's vibrations, and are unsure by about 10 kJ/mol. ", "forms": [{"form": "[Ge(C₂O₄)₂(H₂O)₂]", "spin": "singlet", "shape": "octahedral", "donors": {"carboxyl O of C₂O₄": 4, "H₂O": 2}, "free_energy_kJ_per_mol": 0}, {"form": "[Ge(C₂HO₄)(C₂O₄)(OH)(H₂O)₂]", "spin": "singlet", "shape": "octahedral", "donors": {"carboxyl O of C₂HO₄": 1, "carboxyl O of C₂O₄": 2, "H₂O": 2, "OH": 1}, "the_ligands'_movable_protons_are_on": {"carboxyl O": 1}, "free_energy_kJ_per_mol": 43}]}, "its_clusters_with_outer_waters": [{"hydrogen_bonds_given_to_the_outer_waters": 4, "hydrogen_bonds_taken_from_them": 5, "ωB97M-V_charge_on_them_e": 0.3, "B3LYP-D4_bonds_to_the_centre_Å": {"carboxyl O of C₂O₄": [1.885, 1.888, 1.925, 1.933], "H₂O": [1.887, 1.896]}, "ωB97M-V_chemical_potential_less_that_with_no_outer_waters_kJ_per_mol": -75.0}], "the_first_cluster's_B3LYP-D4_atoms_Å": "Ge 0.000 0.000 0.000; O 1.389 -0.434 1.260; C 2.587 -0.158 0.848; O 3.612 -0.336 1.484; C 2.607 0.443 -0.587; O 1.421 0.538 -1.120; O 3.644 0.778 -1.130; O -1.311 -0.686 1.168; C -1.670 -1.918 0.938; O -2.579 -2.489 1.510; C -0.817 -2.594 -0.174; O 0.063 -1.803 -0.694; O -0.992 -3.760 -0.502; O -1.244 0.488 -1.331; O -0.183 1.718 0.781; H -1.056 0.249 -2.314; H -2.249 0.372 -1.126; H -0.050 2.467 0.084; H -1.071 1.882 1.281; O -3.733 0.200 -0.886; H -4.236 0.953 -1.232; H -3.948 0.157 0.079; O -0.753 0.075 -3.781; H -0.212 -0.751 -3.996; H -1.550 0.036 -4.332; O 0.238 3.527 -0.981; H 0.310 3.147 -1.894; H -0.478 4.180 -1.029; O -2.354 2.121 2.077; H -2.992 1.371 2.013; H -2.835 2.898 1.753; O 3.194 1.601 -3.792; H 2.275 1.951 -3.746; H 3.412 1.393 -2.859; O 0.640 -4.271 -2.768; H 0.056 -4.169 -1.986; H 0.291 -5.040 -3.244; O -4.126 -0.007 1.825; H -5.011 0.005 2.221; H -3.760 -0.895 2.007; O 3.225 -0.999 -4.640; H 3.533 -1.023 -5.558; H 3.203 -0.037 -4.397; O 0.554 2.503 -3.524; H 0.278 3.120 -4.220; H 0.057 1.668 -3.698; O 6.303 0.203 0.797; H 6.346 0.592 -0.089; H 5.347 0.051 0.948; O 0.691 -2.016 -4.392; H 1.627 -1.707 -4.458; H 0.689 -2.795 -3.786; O -2.731 -5.713 0.587; H -3.268 -5.321 1.291; H -2.171 -4.975 0.270"}], "run_times": ["a search by a learned potential (OrbMol-v2, with a cheap continuum), with single points by B3LYP-D4 in C-PCM water in PySCF (20 atoms): 139 s on 16 vCPUs (Intel Xeon).", "relaxation of the likeliest forms by B3LYP-D4 in C-PCM water, in PySCF, 2 runs (17 atoms): 374 to 447 s each on 8 vCPUs (AMD EPYC, Intel Xeon).", "a search by a learned potential (OrbMol-v2, with a cheap continuum), with single points and forces by B3LYP-D4 in C-PCM water in PySCF, 3 runs (20 to 25 atoms): 270 to 1,010 s each on 16 vCPUs (AMD EPYC).", "a search by a learned potential (OrbMol-v2, with a cheap continuum), with single points by B3LYP-D4 in C-PCM water in PySCF, 2 runs (3 to 8 atoms): 18 to 63 s each on 8 vCPUs (AMD EPYC).", "relaxation of the likeliest forms by B3LYP-D4 in C-PCM water, in PySCF, 2 runs (3 to 8 atoms): 17 to 76 s each on 4 vCPUs (AMD EPYC).", "vibrations by B3LYP-D4 in C-PCM water, in PySCF, 2 runs (3 to 8 atoms): 5 to 92 s each on 4 vCPUs (AMD EPYC).", "def2-TZVPD single points in PySCF, in four functionals in SMD water, and in ωB97M-V also in C-PCM and a vacuum, 9 runs (3 to 17 atoms): 11 to 514 s each on 4 vCPUs (AMD EPYC, Intel Xeon).", "vibrations by B3LYP-D4 in C-PCM water, in PySCF, 4 runs (14 to 22 atoms): 130 to 1,006 s each on 16 vCPUs (AMD EPYC).", "a search of outer waters by a learned potential (OrbMol-v2, with a cheap continuum), 7 runs (44 to 58 atoms): 692 to 1,500 s each on 32 vCPUs (AMD EPYC).", "relaxation with outer waters by B3LYP-D4 in C-PCM water, in PySCF, 6 runs (44 to 55 atoms): 292 to 1,260 s each on 16 vCPUs (AMD EPYC, Intel Xeon).", "def2-TZVPD single points in PySCF, in three functionals in SMD water, 4 runs (50 to 58 atoms): 709 to 1,262 s each on 32 vCPUs (AMD EPYC, Intel Xeon).", "vibrations with outer waters by B3LYP-D4 in C-PCM water, in PySCF, 8 runs (44 to 55 atoms): 1,257 to 2,688 s each on 32 vCPUs (AMD EPYC).", "def2-TZVPD single points in PySCF, in three functionals in SMD water, 3 runs (44 atoms): 649 to 722 s each on 16 vCPUs (AMD EPYC, Intel Xeon).", "relaxation of the likeliest forms by B3LYP-D4 in C-PCM water, in PySCF (25 atoms): 919 s on 16 vCPUs (AMD EPYC).", "def2-TZVPD single points in PySCF, in four functionals in SMD water, and in ωB97M-V also in C-PCM and a vacuum, 4 runs (19 to 22 atoms): 494 to 863 s each on 8 vCPUs (AMD EPYC, Intel Xeon).", "relaxation with outer waters by B3LYP-D4 in C-PCM water, in PySCF (58 atoms): 1,188 s on 32 vCPUs (AMD EPYC)."]}